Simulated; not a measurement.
{"formula": "Cs2Pt(CO3)2", "space_group": "C2/m", "property": "electric field gradients and quadrupole couplings", "method": {"name": "r²SCAN", "program": "dft", "known_error": "In our tests on 74 crystals, 83 quadrupole couplings of various elements lay typically 10% from the measured ones, and within 25% four times in five, though small ones can be far off."}, "notes": ["The gradients are for atoms at rest. Vzz is the tensor's principal value of largest size. A coupling is the size of eQVzz/h, for the isotope's tabulated quadrupole moment Q (Stone, IAEA, INDC(NDS)-0833, 2021). A site's number counts its element's sites in the structure's order.", "Spin–orbit coupling is left out, which can move the gradients at and beside Pt. In our tests it moved some heavy elements' by next to nothing, and Bi's in Bi₂Se₃ by over half.", "The remaining notes are on the crystal's structure and ground state.", "In our tests on compounds of Rh, Ir, Pd, Pt or Au with oxygen or a halogen, the gap in r²SCAN was typically 30 to 50% narrower than HSE06's, which may itself be too wide."], "caution": "Some of these results are doubtful; see the notes after them.", "structure": {"cell": {"a": 12.711, "b": 5.085, "c": 6.764, "beta": 116.55}, "sites": [["Cs", "4i", 0.1903, 0, 0.7021], ["Pt", "2a", 0, 0, 0], ["C", "4i", 0.4996, 0, 0.7934], ["O", "4i", 0.3944, 0, 0.1602], ["O", "8j", 0.0631, 0.2834, 0.2372]], "relaxed_in": "r²SCAN", "starting_structure": "a calculated one from the Alexandria database"}, "values": {"sites": {"Cs": {"Vzz_1e21_V_per_m2": -2.57, "asymmetry": 0.14, "isotope": "133Cs", "quadrupole_coupling_size_MHz": 0.213, "highest_NQR_line_MHz": 0.046}, "Pt": {"Vzz_1e21_V_per_m2": null}, "C": {"Vzz_1e21_V_per_m2": 2.87, "asymmetry": 0.45}, "O1": {"Vzz_1e21_V_per_m2": -13.5, "asymmetry": 0.55, "Vzz_axis": "along b", "isotope": "17O", "quadrupole_coupling_size_MHz": 8.34, "highest_NQR_line_MHz": 2.38}, "O2": {"Vzz_1e21_V_per_m2": -13.9, "asymmetry": 0.99, "isotope": "17O", "quadrupole_coupling_size_MHz": 8.6, "highest_NQR_line_MHz": 2.28}}}, "ground_state": {"method": "r²SCAN", "program": "dft", "energy_above_hull_meV_per_atom": 22, "magnetic_order": "none"}, "notes_on_the_results": {"notes": ["In 10²¹ V/m², Vzz comes out as −15.4 (asymmetry 0.27) at Pt. That isn't given as a value, since it's what is left of large parts that cancel, on which our codes have disagreed.", "By Löwdin's projections, O1's p orbital along the axis of Vzz holds 1.80 electrons, and the two across it 1.49 each on average; O2's p orbital along the axis of Vzz holds 1.81 electrons, and the two across it 1.51 each on average. These counts move charge from anions to cations, so they compare only between sites with like neighbours, and to about 0.03 electron. In our tests such counts followed large changes of a gradient, but not always those of about 10%.", "Where the asymmetry is near 1, Vzz's sign and axis say little."]}, "run_times": {"this_property": ["r²SCAN single point with electric field gradients (11 atoms, 240 k-points): 15 s on 4 vCPUs (Intel Xeon).", "r²SCAN single point (11 atoms, 240 k-points): 16 s on 4 vCPUs (Intel Xeon).", "Together these used 2.1 vCPU-minutes."]}}